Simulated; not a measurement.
{"formula": "Cu5Au5Al2", "space_group": "C2/m", "property": "electric field gradients and quadrupole couplings", "method": {"name": "r²SCAN", "program": "dft", "known_error": "These runs use's own PAW data, which differ from the ground state's."}, "notes": ["The gradients are for atoms at rest. Vzz is the tensor's principal value of largest size. A coupling is the size of eQVzz/h, for the isotope's tabulated quadrupole moment Q (Stone, IAEA, INDC(NDS)-0833, 2021). A site's number counts its element's sites in the structure's order.", "Spin–orbit coupling is left out, which can move the gradients at and beside Au. In our tests it moved some heavy elements' by next to nothing, and Bi's in Bi₂Se₃ by over half."], "caution": "Some of these results are doubtful; see the notes after them.", "values": {"sites": {"Cu1": {"Vzz_1e21_V_per_m2": -2.55, "asymmetry": 0.63, "isotope": "63Cu", "quadrupole_coupling_size_MHz": 13.6, "highest_NQR_line_MHz": 7.22}, "Cu2": {"Vzz_1e21_V_per_m2": 2.22, "asymmetry": 0.94, "isotope": "63Cu", "quadrupole_coupling_size_MHz": 11.8, "highest_NQR_line_MHz": 6.71}, "Cu3": {"Vzz_1e21_V_per_m2": -1.89, "asymmetry": 0.52, "isotope": "63Cu", "quadrupole_coupling_size_MHz": 10.0, "highest_NQR_line_MHz": 5.24}, "Au1": {"Vzz_1e21_V_per_m2": 4.68, "asymmetry": 0.15, "Vzz_axis": "towards a neighbouring Al", "isotope": "197Au", "quadrupole_coupling_size_MHz": 61.8, "highest_NQR_line_MHz": 31.0}, "Au2": {"Vzz_1e21_V_per_m2": -8.36, "asymmetry": 0.96, "Vzz_axis": "at 86° to its shortest bond (to Al)", "isotope": "197Au", "quadrupole_coupling_size_MHz": 111, "highest_NQR_line_MHz": 63.2}, "Au3": {"Vzz_1e21_V_per_m2": -3.75, "asymmetry": 0.62, "Vzz_axis": "along b", "isotope": "197Au", "quadrupole_coupling_size_MHz": 49.6, "highest_NQR_line_MHz": 26.4}, "Al": {"Vzz_1e21_V_per_m2": -0.79, "asymmetry": 0.54, "isotope": "27Al", "quadrupole_coupling_size_MHz": 2.81, "highest_NQR_line_MHz": 0.802}}}, "structure": {"cell": {"a": 11.573, "b": 3.812, "c": 8.797, "beta": 116.01}, "sites": [["Cu", "2a", 0, 0, 0], ["Cu", "4i", 0.0776, 0, 0.7423], ["Cu", "4i", 0.1654, 0, 0.5009], ["Au", "2d", 0, 0.5, 0.5], ["Au", "4i", 0.2375, 0, 0.2571], ["Au", "4i", 0.35, 0, 0.0202], ["Al", "4i", 0.416, 0, 0.7406]], "relaxed_in": "r²SCAN", "starting_structure": "a calculated one from the Alexandria database"}, "ground_state": {"method": "r²SCAN", "program": "dft", "energy_above_hull_meV_per_atom": 11, "magnetic_order": "none"}, "notes_on_the_results": {"notes": ["At Au1, a coarser mesh of k-points changes the gradient by 6%.", "At Au2, a coarser mesh of k-points changes the gradient by 5%.", "At Au3, a coarser mesh of k-points changes the gradient by 11%.", "By Löwdin's projections in the DFT code, Au1's d orbitals hold 9.69 electrons, and dxy + dx²−y² − (dxz + dyz)/2 − dz² is +0.06, with z along the axis of Vzz; Au2's d orbitals hold 9.69 electrons, and dxy + dx²−y² − (dxz + dyz)/2 − dz² is −0.03, with z along the axis of Vzz; Au3's d orbitals hold 9.70 electrons, and dxy + dx²−y² − (dxz + dyz)/2 − dz² is −0.02, with z along the axis of Vzz. These counts move charge from anions to cations, so they compare only between sites with like neighbours, and to about 0.03 electron. A positive imbalance makes Vzz more positive, but uneven p orbitals, which aren't counted, often outweigh it.", "The gradient at Au1, Au2 and Au3 is less sure than the known error says. Those of linear gold(I) were 11 to 38% too small, and those of square-planar gold(III) up to 1.9 mm/s off, most of all where the measured one is near zero.", "At Cu1, Cu2, Cu3 and Al, a coarser mesh of k-points may change the gradient by up to a quarter, or by 0.04 × 10²¹ V/m² where it is small.", "Where the asymmetry is near 1, Vzz's sign and axis say little."]}, "run_times": {"this_property": ["r²SCAN single point with electric field gradients (12 atoms, 1,152 k-points): 43 s on 16 vCPUs (Intel Xeon).", "r²SCAN single point with electric field gradients on a coarser k-mesh as a check (12 atoms, 525 k-points): 89 s on 4 vCPUs (Intel Xeon).", "r²SCAN single point (12 atoms, 525 k-points): 45 s on 16 vCPUs (Intel Xeon).", "Together these used 29 vCPU-minutes."]}}